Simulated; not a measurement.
{"formula": "Ba4SeS3", "space_group": "Cmmm", "property": "spin–orbit splittings at the band edges", "method": {"name": "r²SCAN with spin–orbit coupling", "program": "dft", "known_error": "In our tests on 11 semiconductors with no atom heavier than tellurium, r²SCAN's split-off energies were typically 5% under the measured ones (in Carrier and Wei, arXiv:cond-mat/0403409), while its gaps are usually too narrow, and its spin splittings have had only one test against measurement (Sakano et al., arXiv:1205.3005)."}, "notes": ["The bands, and so the gap, were made self-consistent with spin–orbit coupling, with no atom moved.", "The crystal has an inversion, which with time reversal keeps every level twofold, so no band's spins are split.", "The remaining notes are on the crystal's structure and ground state.", "The gap in r²SCAN+rVV10 is typically 20 to 30% too narrow, by our tests."], "caution": "Some of these results are doubtful; see the notes after them.", "structure": {"cell": {"a": 9.118, "b": 12.894, "c": 4.558}, "sites": [["Ba", "4g", 0.2446, 0, 0], ["Ba", "4j", 0, 0.2473, 0.5], ["Se", "2c", 0.5, 0, 0.5], ["S", "2d", 0, 0, 0.5], ["S", "4e", 0.25, 0.25, 0]], "relaxed_in": "r²SCAN+rVV10", "starting_structure": "a calculated one from the Alexandria database"}, "values": {"r²SCAN_gap_without_the_coupling_eV": 2.47, "r²SCAN_gap_with_the_coupling_eV": 2.39, "valence_top_at": "Γ", "conduction_bottom_at": "Γ", "valence_spin_splitting_meV": 0, "valence_spin_splitting_coefficient_α_eV_Å": 0, "conduction_spin_splitting_meV": 0, "conduction_spin_splitting_coefficient_α_eV_Å": 0}, "ground_state": {"method": "r²SCAN+rVV10", "program": "dft", "energy_above_hull_meV_per_atom": 5, "magnetic_order": "none"}, "notes_on_the_results": {"notes": ["Without the coupling, the valence edge at Γ has three levels within 21 meV. With it, the second pair of levels there lies 27 meV lower than the first, and the third 156 meV lower. The closest fit to one threefold level has a split-off energy of 142 meV. That doesn't count as a value, since without the coupling another level lies only 132 meV beyond them, and may be among those pairs.", "Without the coupling, the conduction edge isn't a threefold level that lies clear of the other bands, so it gets no split-off energy."]}, "run_times": {"this_property": ["r²SCAN single point, 2 runs (8 atoms): 7 s (32 k-points) and 11 s (128 k-points) on 4 vCPUs (AMD EPYC).", "r²SCAN single point with band energies, 2 runs (8 atoms, 32 k-points): 9 s (bands at 15 k-points) and 15 s (bands at 63 k-points) on 4 vCPUs (AMD EPYC).", "r²SCAN+SOC single point with band energies (8 atoms, 32 k-points, with a search for the band edges over many further k-points): 19 s on 16 vCPUs (AMD EPYC).", "Together these used 7.9 vCPU-minutes."]}}